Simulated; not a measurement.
{"formula": "Ra2LaPtO6", "space_group": "Fm-3m", "property": "optical response and colour of a metal", "method": {"name": "r²SCAN", "program": "dft", "known_error": "In our tests on 21 metals, its reflectance near 633 nm missed the measured one by 4 percentage points in the median, but by 19 to 28 in copper, TiN and AuAl₂, and in an earlier test by 38 in VN."}, "notes": ["The spectrum is that of independent particles, without local fields or spin–orbit coupling. The free electrons' damping isn't calculated, but taken as 0.1 eV. The transitions between bands are smeared by 0.1 eV, and their lifetimes, which would smooth peaks and dips, are left out.", "A reflectance is a flat surface's at normal incidence, and the colour is that of its mirror reflection in daylight. They and ε are means over polarisations. The film is free-standing and has that mean ε, and the sunlight is AM1.5G. The sphere is far smaller than the wavelength, and a value for a range is a mean over photon energy. The dip is the lowest clear local minimum from 390 to 750 nm, and its place is only rough.", "These are the figures of the magnetic order that is given, and can change much with that order. The plasma energy and colour can be far off if the moments are false. r²SCAN misplaces the f levels of La, so the transitions from or to them are unreliable.", "The lowest plasmon is taken as the first energy at which ε₁ rises through zero with an ε₂ under 2, or under 5 if that zero is sharp. The strongest peak of energy loss can lie far higher.", "The remaining notes are on the crystal's structure and ground state.", "Nearly all the compounds of Ra from which the hull is built are copies of like elements' compounds, so a missing competing phase is likelier than usual.", "Without a U, r²SCAN can turn an insulating oxide or halide with moments into a metal.", "The magnetic orders were compared without spin–orbit coupling, which is strong on Pt, and can change which is lowest.", "r²SCAN can give a metal moments that are too large, or that the real one lacks, and can choose the wrong order."], "caution": "The crystal's structure or ground state is in some doubt; see the notes after the results.", "structure": {"cell": {"a": 8.66}, "sites": [["Ra", "8c", 0.25, 0.25, 0.25], ["La", "4a", 0, 0, 0], ["Pt", "4b", 0.5, 0.5, 0.5], ["O", "24e", 0.2707, 0, 0]], "relaxed_in": "r²SCAN", "starting_structure": "a guess, made by putting other elements into another crystal's structure, with its cell estimated from like compounds, by learned potentials and a fit to DFT's volumes"}, "values": {"unscreened_plasma_energy_of_free_electrons_eV": 1.36, "lowest_plasmon_eV": 0.73, "interband_onset_eV": null, "width_of_clear_window_above_plasmon_eV": 0.28, "reflectance_percent": {"450 nm": 14, "550 nm": 13, "633 nm": 11, "650 nm": 10}, "permittivity_at_633_nm": {"ε1": 3.8, "ε2": 0.74}, "dip_in_reflectance": {"wavelength_nm": 690, "reflectance_percent": 9}, "interband_ε2": {"0.5 eV": 1.7, "0.75 eV": 0.37, "1 eV": 0.97, "1.25 eV": 1.3, "1.5 eV": 2.7, "2 eV": 0.72, "3 eV": 0.23, "5 eV": 4.1}, "colour_CIELAB": {"L*": 41, "a*": 0, "b*": -4, "C*": 4}, "sunlight_absorbed_by_an_opaque_piece_percent": 85, "daylight_through_a_10_nm_film_percent": 90, "absorption_of_a_small_sphere_in_water_um2_per_um3": {"400 to 700 nm": 2.1, "700 to 1350 nm": 4.7}, "mean_interband_ε2_from_800_to_2500_nm": 1.2}, "ground_state": {"method": "r²SCAN", "program": "dft", "energy_above_hull_meV_per_atom": 0, "magnetic_order": "ferromagnetic"}, "notes_on_the_results": {"notes": ["With the transitions between bands, the lowest plasmon lies at 0.73 eV, where the mean ε₁ rises through zero and ε₂, with the free electrons' part, is 0.88.", "Up to 8 eV, the mean ε₂ of the transitions between bands has local peaks of 2.7 at 1.5 eV, 0.23 at 3.1 eV, 5.2 at 4.7 eV and 6.5 at 7.2 eV. It is already over 1 at 0.3 eV, the lowest energy that is looked at, so no onset is given. But it falls under 1 higher up. Counting only energies below 5 eV, it stays there longest from 1.81 eV, and that stretch ends at 4.07 eV. It stays under 1 from the plasmon up to 1.00 eV, which is a clear window of 0.28 eV.", "Between 0.5 and 5 eV, a small sphere of it in water absorbs with its most prominent peak at 0.60 eV, where its cross-section for each volume is 36 μm² per μm³ and ε is −3.1 + 1.7i. The sphere's plasmon needs ε₁ near −3.5 and a small ε₂.", "The remaining notes are on the crystal's structure and ground state.", "The Pt ions lie on a symmetry axis and, by a rough count from the net moment, may have their d level partly filled. Uniform strains that split it led to no clearly lower state, but no run started from a Jahn–Teller distortion that alternates from ion to ion. So r²SCAN could have missed a gap that needs such a distortion, or an order of the orbitals or charges.", "Spin–orbit coupling takes the ground state's largest spin moment from 0.35 to 0.20 μB."]}, "run_times": {"this_property": ["r²SCAN single point with independent-particle optics (10 atoms, 8×8×8 k-mesh, 76 empty bands, k·p interpolation between the k-points, spin-polarised): 31 min on 4 vCPUs (Intel Xeon)."]}}